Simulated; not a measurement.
{"title": "The residual resistivity of Al3Zr (L12) with Al on sites of Zr, 5.8 for each 100 of all its sites, which is 23% of its Zr sites", "composition, at.%": {"Zr": 19.2, "Al": 80.8}, "the perfect crystal": "Al3Zr (L12), Pm-3m (221)", "series": ["The residual resistivity of Al3Zr (L12) with Al on sites of Zr", "The residual resistivity of Al3Zr (L12) with defects, about 6 for each 100 of all the crystal's sites", "The residual resistivity of aluminides with Al on sites of the other element, about 6 for each 100 of all the crystal's sites"], "method": "The Kubo–Greenwood formula, summed by our own script on the levels and velocities of plane-wave PAW DFT in VASP 6.6.1, in r²SCAN, PBEsol and LDA, all on structures that PBEsol relaxed at 400 eV on 2×2×2 k-points. Each method has one self-consistent run on each cell, on 8 other inequivalent k-points, at 400 eV, with a Gaussian smearing of 0.1 eV and the PBE PAW datasets Al and Zr_sv. The runs have no spin, and no moments were tried. A periodic cell conducts perfectly by itself, so each one's conductivity, as a mean over directions, was summed with an added scattering rate η of 0.1 to 0.5 eV (a Lorentzian's half width), and fitted to 1/(ρ + aη) + cη. The result is the cells' mean ρ, and the extrapolation is our own. The atoms are at rest, so it leaves out phonons, as well as grain boundaries, surfaces, spin–orbit coupling and localisation beyond the cell.", "structures found by": "Three supercells of different shapes each had 52 Zr and 156 Al sites. In each, 12 random Zr atoms were replaced by Al. Each cell was shaken and relaxed on the learned potential PET-MAD, and PBEsol then relaxed its atoms and its cell. The disorder is frozen in, and wasn't annealed. We didn't calculate whether the crystal would hold so much, or would hold it in this form, so a real film may instead have other defects, clusters or a second phase.", "our tests": "We compared about 680 of our results with about 3 defects for each 100 sites, in PBEsol, with the dilute limit by another method and program, which they needn't match exactly. In hosts with ample carriers, about 530 defects with no spin gave a median of 0.99 times that limit, with four fifths between 0.78 and 1.22 times, and all between 0.3 and 2.5. Another 70 weak scatterers, whose limit is under 5 µΩ·cm, gave 0.8 to 2.3 times, and 34 that were run with spin 0.2 to 1.9. In semimetals and other hosts with few carriers, 46 gave 0.1 to 3.3 times. That leaves out the cases that we call unresolved and ten whose guests lay in another place, and no larger amount was compared. The functionals share these errors, so their spread is no bound on them.", "lab check": "This method narrowly passed its lab check on crystals. r²SCAN (or PBEsol, for three with moments) was off by a factor of 1.32 on average, where our limit for passing is 1.35, against the measured residual resistivities of 21 crystals with 2 to 26% of vacancies or solutes. It gave 0.6 to 1.3 times the measured value, but 3.5 times for one nitride whose perfect crystal is unstable. It put in the right order all ten pairs that differ only in amount, and whose measured values differ by over 20%. None had interstitials or exchanged atoms, and none was of NiAl, TiN, Ru, Mo, Rh or Ir.", "results": {"r²SCAN": {"the residual resistivity, in µΩ·cm": 61.2, "the same from each cell alone, µΩ·cm": [70.8, 52.2, 60.5], "the same from η of 0.2 to 0.6 eV, µΩ·cm": 63.9, "the same for the perfect crystal, which should give zero, µΩ·cm": 0.6, "states at the Fermi level, per eV and atom": 0.35, "the perfect crystal's states there": 0.39}, "PBEsol": {"the residual resistivity, in µΩ·cm": 60.0, "the same from each cell alone, µΩ·cm": [69.2, 52.5, 58.2], "the same from η of 0.2 to 0.6 eV, µΩ·cm": 63.1, "the same for the perfect crystal, which should give zero, µΩ·cm": 0.7, "states at the Fermi level, per eV and atom": 0.37, "the perfect crystal's states there": 0.42}, "LDA": {"the residual resistivity, in µΩ·cm": 60.2, "the same from each cell alone, µΩ·cm": [69.6, 52.8, 58.1], "the same from η of 0.2 to 0.6 eV, µΩ·cm": 63.4, "the same for the perfect crystal, which should give zero, µΩ·cm": 0.7, "states at the Fermi level, per eV and atom": 0.37, "the perfect crystal's states there": 0.42}}, "the methods' range, as % of their mean": 2, "the resistivity over the number of defects for each 100 of all the sites, µΩ·cm": {"r²SCAN": 11, "PBEsol": 10, "LDA": 10}, "each element's rough share of the states at the Fermi level within the atoms' spheres, in r²SCAN, %": {"Zr": 61, "Al": 39}, "the relaxed cells, in PBEsol": {"density, g/cm³": 3.87, "the perfect crystal's density, g/cm³": 4.23, "swelling over the perfect crystal with as many sites, % by volume (unsure by 0.5 points or more)": -0.2, "the largest principal strain of any cell against the perfect crystal, at equal volumes, % (unsure by up to 2 points)": 0.3, "rms move of the atoms from their sites, Å": 0.06, "shortest and typical distance from an atom of the first element to the nearest of the second, Å": {"Zr–Zr": [3.95, 4.01], "Zr–Al": [2.81, 2.84], "Al–Al": [2.76, 2.81]}}, "the first cell": {"vectors, Å": [[0.0, -12.225, -8.147], [-0.011, -8.15, 12.221], [-16.259, -0.007, 0.01]], "atoms, Å": [["Al", -12.19, -14.28, 2.05], ["Al", -10.11, -16.31, 2.08], ["Al", -10.1, -14.31, 0.03], ["Al", -12.2, -14.28, 6.11], ["Al", -10.11, -16.3, 6.07], ["Al", -10.12, -14.32, 4.07], ["Al", -12.18, -10.15, -2.0], ["Al", -10.16, -12.22, -2.02], ["Al", -10.11, -10.12, -4.09], ["Al", -12.2, -10.15, 2.01], ["Al", -10.17, -12.22, 2.03], ["Al", -10.19, -10.13, -0.01], ["Al", -12.21, -10.16, 6.16], ["Al", -10.14, -12.24, 6.15], ["Al", -10.17, -10.13, 4.09], ["Al", -12.2, -10.17, 10.14], ["Al", -10.11, -4.1, -2.09], ["Al", -10.16, -10.2, 8.16], ["Al", -12.18, -6.16, -2.0], ["Al", -10.14, -8.15, -2.07], ["Al", -10.12, -14.28, 8.13], ["Al", -12.16, -8.14, 0.0], ["Al", -12.19, -6.15, 2.01], ["Al", -10.16, -8.14, 2.04], ["Al", -10.15, -6.17, -0.01], ["Al", -12.2, -6.15, 6.17], ["Al", -10.18, -8.14, 6.17], ["Al", -10.14, -6.16, 4.1], ["Al", -12.2, -8.16, 8.14], ["Al", -12.2, -18.37, 2.0], ["Al", -10.2, -8.15, 10.14], ["Al", -10.18, -6.13, 8.18], ["Al", -12.19, -2.06, 2.04], ["Al", -10.18, -4.1, 2.05], ["Al", -10.16, -2.04, -0.02], ["Al", -12.19, -14.27, -2.03], ["Al", -10.11, -16.31, -1.97], ["Al", -10.17, -14.28, -4.06], ["Al", -12.18, -10.18, -6.11], ["Al", -10.14, -12.22, -6.12], ["Al", -10.11, -18.29, 4.08], ["Al", -8.15, -16.36, 0.1], ["Al", -8.13, -14.31, 2.05], ["Al", -6.12, -16.29, 2.06], ["Al", -6.13, -14.3, 0.0], ["Al", -8.06, -16.25, 4.09], ["Al", -8.14, -14.27, 6.1], ["Al", -6.11, -16.29, 6.11], ["Al", -6.11, -14.24, 4.08], ["Al", -8.13, -10.13, -2.11], ["Al", -6.08, -12.23, -2.08], ["Al", -6.11, -10.16, -4.09], ["Al", -8.13, -10.13, 2.08], ["Al", -6.09, -12.23, 2.08], ["Al", -6.09, -10.19, 0.0], ["Al", -8.14, -10.21, 6.15], ["Al", -6.12, -12.23, 6.1], ["Al", -6.08, -10.2, 4.09], ["Al", -8.14, -12.28, 8.09], ["Al", -8.14, -10.26, 10.12], ["Al", -6.15, -4.1, -2.08], ["Al", -6.15, -10.26, 8.15], ["Al", -8.12, -8.11, -4.15], ["Al", -8.13, -6.13, -2.09], ["Al", -6.15, -8.14, -2.11], ["Al", -6.14, -14.26, 8.14], ["Al", -8.13, -6.18, 2.08], ["Al", -6.12, -8.15, 2.11], ["Al", -6.13, -6.12, 0.01], ["Al", -8.16, -8.17, 4.15], ["Al", -8.14, -6.08, 6.16], ["Al", -6.13, -8.15, 6.08], ["Al", -6.16, -6.14, 4.09], ["Al", -8.13, -18.29, 2.09], ["Al", -6.12, -8.15, 10.21], ["Al", -6.13, -6.05, 8.17], ["Al", -8.13, -2.03, 2.05], ["Al", -6.09, -4.08, 2.07], ["Al", -6.1, -2.05, 0.0], ["Al", -8.13, -14.32, -1.97], ["Al", -6.17, -16.29, -1.99], ["Al", -6.06, -14.23, -4.06], ["Al", -8.11, -10.14, -6.12], ["Al", -6.08, -12.22, -6.08], ["Al", -6.1, -18.29, 4.08], ["Al", -4.09, -14.27, 2.08], ["Al", -2.1, -16.29, 2.09], ["Al", -2.08, -14.24, 0.0], ["Al", -4.18, -16.25, 4.09], ["Al", -4.09, -14.26, 6.07], ["Al", -2.11, -16.29, 6.04], ["Al", -2.11, -14.28, 4.07], ["Al", -4.09, -12.18, -4.1], ["Al", -4.08, -10.23, -2.08], ["Al", -2.09, -12.23, -2.09], ["Al", -2.08, -10.22, -4.08], ["Al", -4.08, -10.22, 2.11], ["Al", -2.1, -12.24, 2.1], ["Al", -2.08, -10.22, 0.01], ["Al", -4.13, -12.28, 4.1], ["Al", -4.06, -10.22, 6.07], ["Al", -2.08, -12.23, 6.06], ["Al", -2.09, -10.24, 4.09], ["Al", -4.06, -10.21, 10.17], ["Al", -1.97, -4.07, -1.99], ["Al", -1.98, -10.15, 8.15], ["Al", -4.07, -6.1, -2.03], ["Al", -2.03, -8.15, -2.03], ["Al", -2.04, -14.25, 8.15], ["Al", -4.07, -6.11, 2.03], ["Al", -2.05, -8.16, 2.04], ["Al", -2.0, -6.07, 0.01], ["Al", -4.07, -6.13, 6.14], ["Al", -1.98, -8.15, 6.18], ["Al", -2.0, -6.11, 4.08], ["Al", -4.07, -18.28, 2.08], ["Al", -1.98, -8.15, 10.14], ["Al", -1.98, -6.17, 8.16], ["Al", -4.06, -2.01, 2.08], ["Al", -2.0, -4.07, 2.0], ["Al", -1.99, -2.07, 0.0], ["Al", -4.08, -14.22, -2.08], ["Al", -2.03, -4.07, 6.1], ["Al", -2.07, -14.22, -4.08], ["Al", -4.08, -10.15, -6.13], ["Al", -2.09, -12.22, -6.09], ["Al", -2.13, -18.28, 4.07], ["Al", -0.03, -14.26, 2.07], ["Al", -14.24, -16.31, 2.02], ["Al", -14.24, -14.25, 0.01], ["Al", -0.03, -14.28, 6.07], ["Al", -14.25, -16.31, 6.12], ["Al", -14.24, -14.26, 4.07], ["Al", -0.01, -10.2, -2.04], ["Al", -14.22, -12.22, -2.02], ["Al", -14.22, -10.18, -4.06], ["Al", -0.02, -10.21, 2.04], ["Al", -14.22, -12.22, 2.03], ["Al", -14.18, -10.16, 0.0], ["Al", -16.26, -10.15, 6.16], ["Al", -14.23, -12.23, 6.13], ["Al", -14.22, -10.17, 4.08], ["Al", -16.26, -10.2, 10.2], ["Al", -14.25, -4.09, -2.0], ["Al", -14.23, -10.16, 8.16], ["Al", -16.26, -6.1, -1.97], ["Al", -14.21, -8.16, -1.97], ["Al", -14.23, -6.13, -4.06], ["Al", 0.0, -6.08, 1.98], ["Al", -14.2, -8.16, 1.98], ["Al", -14.23, -6.13, 0.0], ["Al", -16.25, -6.18, 6.18], ["Al", -14.24, -8.15, 6.18], ["Al", -14.23, -6.13, 4.08], ["Al", -16.19, -8.19, 8.19], ["Al", -0.01, -18.37, 1.98], ["Al", -14.23, -8.16, 10.16], ["Al", -14.23, -6.17, 8.16], ["Al", -16.24, -4.09, -0.01], ["Al", -0.01, -2.08, 2.0], ["Al", -14.25, -4.09, 2.0], ["Al", -14.26, -2.07, 0.0], ["Al", -0.02, -14.24, -2.06], ["Al", -14.23, -16.31, -2.01], ["Al", -14.23, -14.28, -4.07], ["Al", -0.02, -10.18, -6.11], ["Al", -14.23, -12.23, -6.12], ["Al", -14.23, -18.38, 4.07], ["Zr", -12.23, -16.26, 0.01], ["Zr", -12.27, -16.31, 4.08], ["Zr", -12.19, -12.24, -4.08], ["Zr", -12.18, -12.27, 0.01], ["Zr", -12.2, -12.23, 4.08], ["Zr", -12.24, -12.27, 8.15], ["Zr", -12.23, -8.15, -4.1], ["Zr", -12.23, -8.14, 4.09], ["Zr", -12.15, -4.07, 0.0], ["Zr", -12.2, -4.08, 4.09], ["Zr", -12.18, -12.24, -8.11], ["Zr", -8.17, -12.27, -4.07], ["Zr", -8.14, -12.18, 0.01], ["Zr", -8.2, -12.18, 4.04], ["Zr", -8.08, -8.18, 0.01], ["Zr", -8.07, -8.15, 8.18], ["Zr", -8.13, -4.07, 0.05], ["Zr", -8.15, -4.05, 4.04], ["Zr", -8.13, -0.05, -0.01], ["Zr", -4.04, -16.31, -0.04], ["Zr", -4.09, -12.21, 0.0], ["Zr", -4.03, -12.22, 8.18], ["Zr", -4.01, -8.11, -4.03], ["Zr", -4.07, -8.14, -0.01], ["Zr", -4.03, -8.09, 4.09], ["Zr", -4.12, -8.16, 8.17], ["Zr", -4.11, -4.08, 0.0], ["Zr", -4.06, -4.12, 4.09], ["Zr", -4.08, -8.19, 12.18], ["Zr", -0.02, -16.23, -0.01], ["Zr", -16.22, -16.33, 4.08], ["Zr", -16.22, -12.21, -4.08], ["Zr", -0.02, -12.23, 0.0], ["Zr", -16.21, -12.22, 4.09], ["Zr", -16.27, -12.29, 8.12], ["Zr", -0.01, -8.15, -4.08], ["Zr", -0.05, -8.21, 0.01], ["Zr", -16.26, -8.15, 4.04], ["Zr", -16.24, -4.1, 4.11], ["Zr", -0.01, -12.19, -8.11]]}, "run_times": ["relaxations with the learned potential PET-MAD, and not DFT, 4 runs (208 atoms): 17 to 34 s each on 4 vCPUs (AMD EPYC, Intel Xeon).", "PBEsol relaxation, in VASP, 4 runs (208 atoms): 757 to 1,612 s each on 32 vCPUs (AMD EPYC, Intel Xeon).", "r²SCAN single point with optical matrix elements, in VASP, 6 runs (208 atoms): 1,540 to 3,025 s each on 32 vCPUs (AMD EPYC, Intel Xeon).", "PBEsol single point with optical matrix elements, in VASP, 6 runs (208 atoms): 952 to 1,502 s each on 32 vCPUs (AMD EPYC, Intel Xeon).", "LDA single point with optical matrix elements, in VASP, 6 runs (208 atoms): 874 to 1,324 s each on 32 vCPUs (AMD EPYC, Intel Xeon)."]}